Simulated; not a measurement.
{"formula": "K2PdHgH6", "space_group": "Fm-3m", "property": "orbital make-up of the electronic states", "method": {"name": "r²SCAN, with Löwdin's projections of the states", "program": "our DFT code", "known_error": "In our tests on 61 crystals, our DFT code and VASP agreed within 0.05 eV on a centre and 1 point on a share nine times in ten, but another choice of orbitals often changes a share by 10 to 60% of itself, and typically moves a centre by 0.1 eV, or by 0.3 for an early metal's d and 0.7 for a metal's p."}, "notes": ["Our DFT code projects the states on free atoms' orbitals, made orthogonal by Löwdin's method, and our own script averages over energy, so counts and shares are approximate.", "A shell's centre is the mean energy of the middle 80% of its filled states, over all its element's atoms, and its marks are the means around their 10% and 90% points. Its count includes its share of the bonds, so a formally empty shell has one too.", "Energies are from the valence-band top, and states are counted down to −12 eV, or −17 for K 3p and Hg 5d. A shell may have gaps between its marks, so its centre is a mean and needn't be a level. Weight in a distant band can pull a mark far out, and the centre too.", "The shares of the highest filled and the lowest empty state are means over any states that are degenerate with them. Those within 0.3 eV can differ, since a flatter band nearby can outweigh that state.", "These states are calculated without spin–orbit coupling, which would split Hg 5d.", "The remaining notes are on the crystal's structure and ground state.", "The gap in r²SCAN is typically 20 to 30% too narrow, by our tests.", "With spin–orbit coupling a gap in r²SCAN is usually too narrow, so it needn't be nearer the real one than the gap without."], "caution": "Some of these results are doubtful; see the notes after them.", "values": {"filled_shells": {"K 3p": {"electrons_per_atom": 6.0, "centre_eV": -14.23, "lower_mark_eV": -14.3, "upper_mark_eV": -14.2}, "Pd 4d": {"electrons_per_atom": 9.0, "centre_eV": -4.18, "lower_mark_eV": -6.4, "upper_mark_eV": -3.5}, "Hg 5d": {"electrons_per_atom": 10.0, "centre_eV": -6.6, "lower_mark_eV": -6.9, "upper_mark_eV": -6.2}, "H 1s": {"electrons_per_atom": 1.3, "centre_eV": -3.89, "lower_mark_eV": -6.7, "upper_mark_eV": -1.7}}, "shares_within_0.3_eV_of_the_valence_band_top_percent": {"H 1s": 42, "Pd 4d": 2, "the rest": 57}, "shares_within_0.3_eV_of_the_conduction_band_bottom_percent": {"H 1s": 47, "Pd 4d": 17, "the rest": 35}, "shares_of_the_highest_filled_state_percent": {"H 1s": 40, "the rest": 60}, "shares_of_the_lowest_empty_state_percent": {"H 1s": 48, "Pd 4d": 18, "the rest": 34}}, "structure": {"cell": {"a": 8.337}, "sites": [["K", "8c", 0.25, 0.25, 0.25], ["Pd", "4a", 0, 0, 0], ["Hg", "4b", 0.5, 0.5, 0.5], ["H", "24e", 0.1972, 0, 0]], "relaxed_in": "r²SCAN", "starting_structure": "a calculated one from the Alexandria database"}, "ground_state": {"method": "r²SCAN", "program": "our DFT code", "energy_above_hull_meV_per_atom": 35, "magnetic_order": "none"}, "notes_on_the_results": {"notes": ["The highest energy at which K 3p holds most of the states is −14.12 eV, and the next band begins 6.80 eV above that.", "The rest of the states lies in shells that aren't named, such as most elements' outer s, or in no orbital, as between the atoms. At the valence-band top it is so large that the named shells are a poor description. Most metals' empty p shells aren't projected on, so their neighbours' counts and shares take in part of that weight."]}, "run_times": {"this_property": ["Our DFT code, r²SCAN single point with density of states (10 atoms, 5×5×5 k-mesh, 12×12×12 k-mesh for the density of states): 6 s on 16 vCPUs (Intel Xeon)."]}}